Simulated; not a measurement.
{"formula": "InVO4", "space_group": "Cmcm", "property": "point defect", "of": {"defect": "interstitial H"}, "method": {"name": "r²SCAN supercell at one k-point, searched from several starting structures in PBEsol, corrected for its size, and set against HSE06's band edges", "program": "VASP 6.6.1, with our DFT code for the band edges and the permittivity, and pydefect 0.10.1 for the correction", "known_error": "This sort of defect wasn't checked systematically, but donors' levels deeper than 0.1 eV were 0.4 eV from measured ones on average, and anion vacancies' 0.6 eV; formation energies were 0.5 eV off for Schottky and Frenkel pairs, nearly all in halides, and a like calculation of neutral oxygen vacancies was 0.8 eV off."}, "notes": ["Charges from +1 to −1 were calculated, in a supercell of 72 atoms whose images lie 9.6 Å apart. There, at one mean-value k-point, away from Γ, VASP relaxed twelve defect structures with PBEsol, and then, with r²SCAN, the best at each charge that the defect held. A relaxation stops, often at its first step in the second functional, once it is predicted to gain under 4 meV more in the first or 8 meV in the second, and that gain is counted. One that runs out of steps may have up to 50 meV left. The size correction (after Kumagai and Oba) uses a static permittivity of 7.9 to 10.8 by axis.", "Only its likeliest places were calculated, so a lower one may have been missed. Only the nearest neighbours are listed, so longer bonds may be left out. In such a compound of V, HSE06's gap may be too wide as well as too narrow, and the levels' depths err with it. The edges' error also passes into the formation energies of charged states, and of those with a shallow or localised carrier.", "The remaining notes are on the crystal's structure and ground state.", "In our tests on thirteen oxides of pentavalent V, the gap in r²SCAN was from 13% narrower than the measured one to 30% wider, and more often wider."], "structure": {"cell": {"a": 5.745, "b": 8.523, "c": 6.645}, "sites": [["In", "4a", 0, 0, 0], ["V", "4c", 0, 0.3599, 0.25], ["O", "8f", 0, 0.248, 0.0458], ["O", "8g", 0.2431, 0.9752, 0.25]], "relaxed_in": "r²SCAN", "starting_structure": "a measured one from the Crystallography Open Database"}, "values": {"host_band_gap_eV": 4.71, "stable_charges": [1, 0], "transition_levels": [{"charges": "+1/0", "above_valence_band_eV": 3.32, "below_conduction_band_eV": 1.39}], "formation_energy_with_fermi_level_at_valence_band_top_eV": {"+1": -2.33, "0": 0.99, "-1": 6.51}, "formation_energy_with_fermi_level_in_mid_gap_eV": 0.03, "growth_for_these_energies": {"favours_the_defect": "most", "chemical_potentials_from_elements_at_0_K_eV": {"H": -0.71}, "in_equilibrium_with": ["H₂ gas at 1000 K and 1 bar"]}, "unpaired_electrons": {"+1": 0, "0": 1}, "capture_of_a_carrier": {"charge_before": 0, "captures": "hole", "zero_phonon_line_eV": 3.32, "relaxation_energy_eV": 0.96, "mean_phonon_energy_meV": 80, "huang_rhys_factor": 12.0, "classical_barrier_to_nonradiative_capture_eV": 1.45, "emission_peak_if_radiative_eV": 2.36, "emission_width_at_300_K_eV": 0.68}}, "ground_state": {"method": "r²SCAN", "program": "our DFT code", "energy_above_hull_meV_per_atom": 0, "magnetic_order": "none"}, "notes_on_the_results": {"notes": ["Aligned by the mean electrostatic potential, HSE06's valence-band top lies 0.67 eV below r²SCAN's, and its conduction-band bottom 0.47 eV above r²SCAN's, whose gap is 3.57 eV with the supercell's settings. Unless it is said below, a deep level stays put while those edges move, so its depth changes by that edge's shift.", "At a charge of +1, it has 1 O at 1.05 Å. At a charge of 0, with one unpaired electron and 85% of the atoms' spin on one V, it has 1 O at 1.03 Å.", "At a charge of 0 the defect can capture a hole from the valence-band top, which frees 3.32 eV. The atoms then move, by 2.0 amu^½ Å in mass-weighted distance, and give 0.96 eV to phonons, so the emission peaks at 2.36 eV. Of that relaxation, 0.28 eV is the correction for the cell's size, mostly for the ions' polarisation beyond it. The motion and its forces are only those within the cell. By the forces that set off that motion, the phonons' mean energy is 80 meV, and so the Huang–Rhys factor is 12. That makes the band 0.65 eV wide at half its height in the cold, and 0.68 eV at 300 K. The two states' parabolas cross 1.4 eV up, which is the classical barrier to capture without light. Any error in HSE06's gap passes into these energies. Stiff modes rule the phonons' mean energy, so the Huang–Rhys factor is a lower bound. The hole is taken from its band's edge, though by this method it first traps itself in this crystal, by 0.33 eV, which would lower the zero-phonon line by as much. In our tests in GaN, this method's emission peaks were 0.15 to 0.9 eV too low.", "H₂ is taken as no richer than at 1000 K and 1 bar, and all else is at 0 K. Steam and hydrogen's other gaseous compounds are counted only as solids at 0 K, so in a crystal that hydrogen reduces easily the true formation energy is higher. With the Fermi level less than 2.33 eV above the valence-band top its energy is below zero, so it would form until it had pushed the Fermi level back."]}, "run_times": {"this_property": ["Our DFT code, r²SCAN single point (12 atoms, 60 k-points): 9 s on 4 vCPUs (Intel Xeon Platinum 8375C).", "Our DFT code, HSE06 single point with band energies (12 atoms, 45 k-points, bands at 1 k-point): 47 s on 16 vCPUs (Intel Xeon).", "Our DFT code, r²SCAN single point with band energies (12 atoms, 180 k-points, bands at 4 k-points): 18 s on 4 vCPUs (Intel Xeon).", "Our DFT code, r²SCAN DFPT Γ-point phonons, permittivity and Born charges with their ground state (12 atoms, 60 k-points, further k-points of its own for the field's response): 28 s on 16 vCPUs (AMD EPYC).", "pydefect, finite-size charge corrections, 15 runs: 2 to 3 s each on 4 vCPUs (AMD EPYC), summing to 39 s.", "Its runs, timed or not, include those on the perfect crystal, and any on an element, but not those behind its hull of competing phases."]}}